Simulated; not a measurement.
{"formula": "Ca(OH)Cl", "space_group": "P6_3mc", "property": "lattice thermal conductivity", "of": {"temperature_K": 300}, "method": {"name": "the phonons' Boltzmann equation with three-phonon, four-phonon and isotope scattering, and wave-like tunnelling between branches, on forces from r²SCAN", "program": "The DFT code, phono3py 4.13 and FourPhonon 1.3, with our own scripts for the force constants", "known_error": "In our tests near 300 K, some in PBEsol, crystals that were too anharmonic for this method or had imaginary modes came out at 0.3 to 4 times the measured value."}, "notes": ["The crystal is taken as perfectly ordered, and any mixing of its elements on one kind of site, as in a solid solution, would usually lower the conductivity, and greatly if their masses differ widely.", "Wavevectors q are in the reciprocal axes of the conventional cell.", "The remaining notes are on the crystal's structure and ground state.", "The gap in r²SCAN is typically 20 to 30% too narrow, by our tests."], "caution": "Some of these results are doubtful; see the notes after them.", "structure": {"cell": {"a": 3.866, "c": 9.81}, "sites": [["Ca", "2b", "1/3", "2/3", 0], ["O", "2a", 0, 0, 0.0667], ["H", "2a", 0, 0, 0.1652], ["Cl", "2b", "1/3", "2/3", 0.3164]], "relaxed_in": "r²SCAN", "starting_structure": "a calculated one from the Materials Project"}, "values": {"conductivity_W_per_m_K": null}, "ground_state": {"method": "r²SCAN", "program": "dft", "energy_above_hull_meV_per_atom": 0, "magnetic_order": "none"}, "notes_on_the_results": {"notes": ["The conductivity isn't settled, since the calculation gives its phonons a mean width of 12.4% of their frequencies, which is too wide for the method, whose limit is 8%. That width may be the method's error, since the crystal has stiff bonds, with phonons up to 3750 cm⁻¹, and where such bonds swing, as in a molecular ion, this method can overstate four-phonon scattering. Without four-phonon scattering, whose calculated rates are unsure once they are so high, the mean width would be 1.9%. The fitted force constants give no imaginary phonon.", "The solution itself came to 4.06 W/(m K), as a mean over directions. That and the figures below may be far off, and count as no values. In our tests, crystals that were too anharmonic mostly came out at 0.4 to 0.9 times their measured conductivities, but CuI at 4 times. The force constants were fitted to the forces in 108 randomly displaced supercells, with Born charges found by perturbation theory with r²SCAN.", "By direction, the solution came to 4.57 W/(m K) in the plane of a and b, and 3.04 along c.", "The heat capacity is 1.96 MJ/(m³ K). In displacements as large as classical thermal motion's, the cubic forces are 24% of the harmonic ones. The strongest bonds set that figure, which says little of a loosely held atom. Over all the modes, most of which carry little heat, the phonons' widths are on average 12.4% of their frequencies, and would be 1.9% without four-phonon scattering. Four-phonon collisions make 21% of the scattering of those that carry the heat.", "Half of the heat is carried by phonons below 86 cm⁻¹, and nine tenths below 190, in a spectrum that reaches 3750 and whose widest gap runs from 736 to 3739. Half is carried by free paths of over 11 nm, in modes that hold 2.6% of the heat capacity. Half is carried by phonons that are faster than 2.8 km/s, and half by those that live longer than 4.0 ps. These medians follow whichever modes still carry the heat, so more scattering can raise them.", "By frequency, in steps of 25 cm⁻¹ from zero, the shares of the heat are 6, 21, 16, 13, 18, 9, 4, 3, 2 and 1%, with 5% above 250. By branch, counted from the lowest at each wavevector, the first 6 carry 10, 19, 28, 14, 10 and 4%, and the other 18 together 15%.", "These are the 8 modes with the largest shares of the heat on this mesh of 1,125 wavevectors, each with its number of equivalent wavevectors, its frequency, speed and lifetime, and their joint share: branch 3 at q = (1/15, 0, 0), ×6, 40 cm⁻¹, 5.9 km/s, 20 ps, 5.9%; branch 3 at q = (1/15, 0, 1/5), ×12, 51 cm⁻¹, 5.2 km/s, 8.6 ps, 3.6%; branch 2 at q = (1/15, 0, 0), ×6, 21 cm⁻¹, 3.2 km/s, 42 ps, 3.6%; branch 2 at q = (1/15, 0, 1/5), ×12, 30 cm⁻¹, 3.1 km/s, 23 ps, 3.2%; branch 3 at q = (0, 0, 1/5), ×2, 36 cm⁻¹, 5.3 km/s, 26 ps, 2.4%; branch 1 at q = (1/15, 0, 1/5), ×12, 29 cm⁻¹, 3.0 km/s, 14 ps, 2.0%; branch 3 at q = (1/15, 1/15, 0), ×6, 67 cm⁻¹, 5.3 km/s, 9.7 ps, 1.8%; branch 2 at q = (2/15, 1/15, 1/5), ×24, 60 cm⁻¹, 3.2 km/s, 7.1 ps, 1.6%. The modes nearest Γ also stand for the longer waves that the mesh misses, so their shares, and those of the lowest frequencies, depend on the mesh. The four-phonon rates are sampled at random, so the lifetime and share of a mode that is scattered mostly that way can be far off.", "It would be 32% higher without four-phonon scattering, 1% higher with one isotope of each element, and 1% lower by relaxation times, which treat every collision as resisting the flow. Tunnelling between modes gives 11% of it, or 0.46 W/(m K), which is left out of the shares of the heat above. Our own correction for the longest sound waves, which phono3py's mesh samples poorly, gives 9% of the conductivity. In grains of 100 nm, whose walls scatter every phonon, it is 3.33 W/(m K), or 82% as much. That includes 0.46 W/(m K) of tunnelling, which was calculated again with the walls' scattering added to the modes' widths. Of the heat in those grains, tunnelling aside, half is carried below 100 cm⁻¹ and nine tenths below 207, and the lowest three branches carry 50%. With tunnelling, the conductivity within such a grain is 3.75 W/(m K) along a, 3.75 along b and 2.49 along c. Tunnelling isn't calculated again for the mean values without four-phonon scattering and with one isotope of each element, but is held at 0.46 W/(m K).", "By the fitted force constants, the lowest optical mode at Γ is 69 cm⁻¹, moving the atoms mostly perpendicular to c, with 50% of its kinetic energy on Ca, 33% on Cl and 16% on O; and the lowest mode of the waves that double the cell, at A, is 46 cm⁻¹, moving the atoms mostly perpendicular to c, with 45% of its kinetic energy on Ca, 37% on Cl and 17% on O. A mode can be low because its atoms are heavy, so these shares needn't show which atom is held most loosely.", "At 300 K its phonons are strongly damped. Heat then also shifts their frequencies, which is left out, and can change the value by a third or more. The widths and the four-phonon share may be too high, and the conductivity too low, since the crystal has stiff bonds, with phonons up to 3750 cm⁻¹, and where such bonds swing, as in a molecular ion, this method can overstate four-phonon scattering. Hydrogen's zero-point motion is large, and its effect on the force constants is left out. In our test, r²SCAN gave LiH 1.5 times its measured conductivity, and NaH 3 times a pressed pellet's.", "A separate calculation of its harmonic spectrum, by frozen waves, found no imaginary mode at its own wavevectors."]}, "run_times": {"this_property": ["Drawing of randomly displaced supercells: 2 s on 4 vCPUs (AMD EPYC).", "r²SCAN single point, 112 runs: from 7 s (24 atoms, 2×2×2 k-mesh) to 20 s (40 atoms, 2×2×2 k-mesh) on 4 vCPUs (AMD EPYC), summing to 24 min.", "r²SCAN DFPT permittivity and Born charges with their ground state (8 atoms, 108 k-points, further k-points of its own for the field's response): 13 s on 4 vCPUs (AMD EPYC).", "phono3py and FourPhonon, phonon Boltzmann transport with three-phonon scattering and randomly sampled four-phonon processes, after a fit of force constants to given forces (8 atoms, 1,125 three-phonon q-points): 1.8 min on 16 vCPUs (AMD EPYC).", "Together these used 2.1 vCPU-hours."]}}